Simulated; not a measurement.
{"formula": "BiMg2CrO6", "space_group": "Cmcm", "property": "infrared spectrum", "method": {"name": "PBEsol+U (U = 2.8 eV on Cr), from the harmonic vibrations at Γ and the Born charges", "program": "dft", "known_error": "In our tests of r²SCAN on 200 measured infrared and Raman lines of 41 crystals, half of the frequencies were within 1.6% and nine in ten within 7%, soft ones worst, but no intensity was compared with a measurement; none of those tests was on a magnet or was in PBEsol+U."}, "notes": ["By symmetry, the optical modes are 9Ag + 9B1g + 5B2g + 7B3g, seen in Raman spectra alone; 7B1u + 9B2u + 7B3u, seen in infrared spectra alone; and 4Au, seen in neither.", "Only a few kinds of bond are examined in naming a mode's motion, so it may also stretch others.", "The magnetic order has less symmetry than the atoms, and the modes are averaged over its domains, so any splitting that it causes is left out.", "The lines are at their harmonic, transverse frequencies, and a negative one is imaginary. Stability away from Γ wasn't calculated. Intensities are areas, averaged over directions and for a mole of the formula as it's written. A relative one has the largest as 100, and is null where symmetry forbids the line. Brackets give the direction of the field that is absorbed. Only the main shares of the kinetic energy are given.", "The values leave out spin–orbit coupling.", "The remaining notes are on the crystal's structure and ground state.", "r²SCAN+U can choose the wrong magnetic order, or give one to a crystal that really has none."], "caution": "The crystal's structure or ground state is in some doubt; see the notes after the results.", "values": {"infrared_active_lines": 23, "strongest_line_cm-1": null}, "structure": {"cell": {"a": 7.923, "b": 12.336, "c": 5.4}, "sites": [["Bi", "4c", 0, 0.0928, 0.25], ["Mg", "8g", 0.1936, 0.4112, 0.25], ["Cr", "4c", 0, 0.6974, 0.25], ["O", "8e", 0.1687, 0, 0], ["O", "8f", 0, 0.3843, 0.0073], ["O", "8g", 0.1695, 0.7781, 0.25]], "relaxed_in": "r²SCAN+U (U = 1 eV on Cr)", "starting_structure": "a calculated one from the Open Quantum Materials Database"}, "ground_state": {"method": "r²SCAN+U", "program": "dft", "energy_above_hull_meV_per_atom": 58, "magnetic_order": "ferromagnetic", "kind_of_order_is_decided_in_this_method": false}, "notes_on_the_results": {"notes": ["In r²SCAN+U the gap is under 0.3 eV, so the crystal was relaxed again in PBEsol+U, with a U of 2.8 eV on Cr. These results are for that crystal, and the structure that is given is the one from which it began. The new cell is the same size, and its gap on the k-mesh is 0.09 eV. In PBEsol+U the gap is only 0.09 eV, under our limit of 0.1 eV, below which the response to a field may not be converged. So the spectrum's numbers are only as calculated, and the instability is unsure too. None but the number of lines counts as a value.", "The Born charges, as means over directions and each element's atoms, are 3.33 for Bi, 2.40 for Mg, 3.49 for Cr and −1.94 for O. A line's dipole needn't follow from the mean Born charges, since their principal values run from 2.41 to 4.77 for Bi, from 2.51 to 4.06 for Cr and from −3.54 to −1.07 for O.", "An imaginary frequency means that in PBEsol+U the crystal would distort along that vibration. Moving the atoms along the vibration at 193i cm⁻¹ would lower the space group to C222_1.", "The highest longitudinal wave lies at 963 cm⁻¹.", "The remaining notes are on the crystal's structure and ground state.", "The magnetic order is undecided, since the lowest states are too close to rank with confidence.", "The gap depends on the order: in r²SCAN+U and on the same k-points, another state, with opposed spins and no net moment, has a gap that is 0.13 eV wider.", "In our tests on oxides of tetravalent or pentavalent Cr, so narrow a gap in r²SCAN with a U was typically a quarter of HSE06's. So it may be several times too narrow, though the only one that we could set against measurement was too wide."]}, "run_times": {"this_property": ["PBEsol+U single point, 4 runs (20 atoms, spin-polarised): from 13 s (24 k-points, light settings) to 23 s (48 k-points) on 4 vCPUs (Intel Xeon), summing to 72 s.", "PBEsol+U search for the lowest filling of the orbitals, 2 runs (20 atoms, 12 k-points, spin-polarised, light settings): 17 s to 4.2 min each on 4 vCPUs (Intel Xeon).", "PBEsol+U relaxation, 2 runs (20 atoms, spin-polarised): 51 s (336 k-points, 2 steps) and 89 s (175 k-points, 7 steps) on 16 vCPUs (Intel Xeon).", "PBEsol+U single point with band energies, 2 runs (20 atoms, 336 k-points, spin-polarised): 32 s (bands at 8 k-points) and 1.7 min (bands at 138 k-points) on 16 vCPUs (Intel Xeon).", "PBEsol+U DFPT Γ-point phonons, permittivity and Born charges with their ground state (20 atoms, 175 k-points, further k-points of its own for the field's response, spin-polarised): 31 min on 16 vCPUs (Intel Xeon).", "Together these used 9.9 vCPU-hours."]}}